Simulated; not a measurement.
{"formula": "Ta4AlC3", "space_group": "P6_3/mmc", "property": "the elastic constants, and the bulk, shear and Young's moduli, in a hybrid", "method": {"name": "small strains in a hybrid, starting from the crystal as relaxed in HSEsol", "program": "dft", "run_in": "HSEsol", "as_run": ["The DFT code strained the relaxed crystal in HSEsol. Its stresses are corrected for a coarse k-mesh by runs of r²SCAN. r²SCAN has next to no gap there, so that correction is rough."], "in_general": "The crystal is strained slightly along each independent direction, in the hybrid that relaxed it and its own magnetic order. Each cell's atoms are relaxed on a coarse k-mesh, and r²SCAN's change of stress on a fine one corrects for that, except in a magnetic or correlated insulator, or where a strain nearly closes r²SCAN's gap. The moduli are Hill's means at 0 K. The DFT code relaxes the crystal and each strained cell's atoms, and gives the stresses. Our own scripts combine them and fit the constants.", "caveats": ["Two forms have this group. This is β, with some Ta in trigonal prisms of C, and α is calculated apart."]}, "caution": "Some of these results are doubtful; see the notes after them.", "structure": {"cell": {"a": 3.065, "c": 24.444}, "sites": [["Ta", "4f", "1/3", "2/3", 0.0546], ["Ta", "4f", "1/3", "2/3", 0.6592], ["Al", "2c", "1/3", "2/3", 0.25], ["C", "2a", 0, 0, 0], ["C", "4e", 0, 0, 0.11]], "relaxed_in": "HSEsol", "starting_structure": "a calculated one from the Materials Project"}, "values": {"bulk_modulus_in_GPa": 267, "shear_modulus_in_GPa": 170, "Young's_modulus_in_GPa": 421}, "notes_on_the_results": {"notes": ["The DFT code strained the relaxed crystal in HSEsol. Its stresses are corrected for a coarse k-mesh by runs of r²SCAN. r²SCAN has next to no gap there, so that correction is rough.", "Elastic constants in GPa (atoms relaxed under strains of about 2%, x along a and y in the plane of a and b): C₁₁ = 518, C₁₂ = 151, C₁₃ = 149, C₃₃ = 472, C₄₄ = 157.", "A polycrystal, by Hill's mean: bulk modulus 267 GPa, shear modulus 170 GPa, Young's modulus 421 GPa, Poisson's ratio 0.24.", "With 162 k-points on the coarse mesh in place of 64, the bulk and shear moduli are 267 and 170 GPa, and single strains' stiffnesses move by up to 1%.", "Held at the hybrid's lattice and not its own, and with its atoms relaxed, r²SCAN gives a bulk modulus of 277 GPa and a shear modulus of 167 GPa."], "on_the_method": {"caveats": ["With 162 k-points on the coarse mesh in place of 64, the bulk and shear moduli are 267 and 170 GPa, and single strains' stiffnesses move by up to 1%."]}}, "run_times": {"this_calculation": ["r²SCAN relaxation in a fixed cell for the elastic constants, 5 runs (16 atoms, 1,083 k-points): from 24 s (5 steps) to 3.4 min (7 steps) on 16 vCPUs, summing to 6.5 min.", "HSEsol relaxation in a fixed cell for the elastic constants, 4 runs (16 atoms, 64 k-points): from 2.1 min (5 steps) to 4.5 min (6 steps) on 16 vCPUs, summing to 12 min.", "r²SCAN single point for the elastic constants, 8 runs (16 atoms): from 6 s (64 k-points) to 23 s (162 k-points) on 4 vCPUs (Intel Xeon), summing to 1.7 min.", "r²SCAN single point for the elastic constants, 4 runs (16 atoms, 1,083 k-points): 9 to 16 s each on 16 vCPUs, summing to 47 s.", "HSEsol single point for the elastic constants, 4 runs (16 atoms, 162 k-points): 46 s to 3.7 min each on 16 vCPUs, summing to 7.8 min.", "Together these used 7.3 vCPU-hours."]}}